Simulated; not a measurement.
{"formula": "ZnO", "space_group": "P3m1", "property": "spin–orbit splittings at the band edges", "method": {"name": "r²SCAN with spin–orbit coupling", "program": "dft", "known_error": "In our tests on 11 semiconductors with no atom heavier than tellurium, r²SCAN's split-off energies were typically 5% under the measured ones (in Carrier and Wei, arXiv:cond-mat/0403409), while its gaps are usually too narrow, and its spin splittings have had only one test against measurement (Sakano et al., arXiv:1205.3005)."}, "notes": ["The bands, and so the gap, were made self-consistent with spin–orbit coupling, with no atom moved.", "The remaining notes are on the crystal's structure and ground state.", "The gap of an oxide of Zn, Cd, In or tetravalent Sn in r²SCAN is often half the real one."], "caution": "The crystal's structure or ground state is in some doubt; see the notes after the results.", "values": {"r²SCAN_gap_without_the_coupling_eV": 1.16, "r²SCAN_gap_with_the_coupling_eV": 1.14, "valence_top_at": "Γ", "conduction_bottom_at": "Γ", "valence_spin_splitting_meV": 0, "valence_spin_splitting_coefficient_α_eV_Å": "under 0.05", "conduction_spin_splitting_meV": 0, "conduction_spin_splitting_coefficient_α_eV_Å": "under 0.05"}, "measured": ["Measured on ZnO (wurtzite, P63mc): band gap 3.38 eV.", "Measured on ZnO (hexagonal): band gap 3.2 eV (300 K, direct).", "Measured on ZnO (P63mc): band gap 3.37 eV (300 K)."], "structure": {"cell": {"a": 3.225, "c": 13.102}, "sites": [["Zn", "1a", 0, 0, 0], ["Zn", "1a", 0, 0, 0.3995], ["Zn", "1b", "1/3", "2/3", 0.1998], ["Zn", "1b", "1/3", "2/3", 0.5996], ["Zn", "1c", "2/3", "1/3", 0.7998], ["O", "1a", 0, 0, 0.2491], ["O", "1a", 0, 0, 0.8492], ["O", "1b", "1/3", "2/3", 0.0494], ["O", "1b", "1/3", "2/3", 0.4488], ["O", "1c", "2/3", "1/3", 0.649]], "relaxed_in": "r²SCAN", "starting_structure": "a calculated one from the Open Quantum Materials Database"}, "ground_state": {"method": "r²SCAN", "program": "dft", "energy_above_hull_meV_per_atom": 6, "magnetic_order": "none"}, "notes_on_the_results": {"notes": ["Without the coupling, neither edge is a threefold level that lies clear of the other bands, so no split-off energy is given.", "Spins at the valence edge: the band's two branches lie within 1 meV of each other. Near Γ they have no splitting that is linear in k, or one with a coefficient under 0.05 eV Å. The fit gives about 0.013, which is too small to be resolved here.", "Spins at the conduction edge: the band's two branches lie within 1 meV of each other. Near Γ they have no splitting that is linear in k, or one with a coefficient under 0.05 eV Å.", "The remaining notes are on the crystal's structure and ground state.", "The crystal lies 6 meV per atom above another structure of this formula, a measured one (COD 2300450) in space group P6_3mc."]}, "run_times": {"this_property": ["r²SCAN+SOC single point with band energies (10 atoms, 98 k-points, with a search for the band edges over many further k-points): 12 s on 16 vCPUs (AMD EPYC)."]}}